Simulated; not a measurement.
{"fragment": "NH2N", "formula": "H2N2", "face": "Rh(211)", "about": "Part of a network of reactions for the thermal atomic layer deposition of Rh on itself. The slab was cut from the crystal at rev-vdW-DF2's lattice (a = 3.811 Å), and is 8.4 Å thick, with its lowest 50% of atoms held. It has (111) terraces three atoms wide, between (100) steps. In rev-vdW-DF2's tests of this slab with Cl, CO and an adatom, a finer k-mesh than the energies' moved an energy of adsorption by up to 0.02 eV (1.3%), a wider cell (where the site was the same) by 0.006 eV (0.4%), and more held layers by 0.03 eV (1.7%), where the percentages are of those energies' mean size. The clean slab has no moment in rev-vdW-DF2, but r²SCAN+rVV10 has a magnetic state that is 2 meV an atom lower, which isn't used.", "method": "Plane-wave PAW DFT. rev-vdW-DF2 made the structures and vibrations, from starts that learned potentials proposed, and r²SCAN+rVV10, optB88-vdW and RPBE are single points on those structures. optB88-vdW is close kin to rev-vdW-DF2, so their agreement shows little, and RPBE has no dispersion, so it binds large fragments too weakly. A star marks what is adsorbed. Each fragment is alone in its cell on a clean face, where a film that grows is crowded and rough. Energies are electronic, with no zero-point energy unless they say so. The slab is Rh72, with its lowest 36 atoms held, in a cell of 1.07 nm² by 25 Å, with a dipole correction. Its k-mesh is 2×2 shifted for structures and 3×3 for energies, which are extrapolated from a Gaussian smearing of 0.2 eV. Each energy had a search for lower electronic states. rev-vdW-DF2's also tested for a magnet, and the other methods have spin only where it found one. Free molecules and solids were relaxed in rev-vdW-DF2 too, in cells and meshes of their own, and each method has one cutoff for them and the slab. Atoms count as bonded within 1.22 times the sum of their covalent radii plus 0.1 Å, and hollows of different stacking aren't told apart. Wavenumbers are with the slab held still, so by the reduced mass the stretch of a bond to one of its atoms is too low, by up to about half where that atom is much the lighter.", "search": "The learned potential PET-MAD relaxed 40 starts, which were made by docking it at random sites. It then tried 16 changes to the lowest. Another learned potential relaxed 96 more starts. DFT relaxed 5 of the proposed structures.", "known_errors": ["Against 9 binding energies of H, O and small molecules on Ru, Rh and Ir, derived from measurements, the mean absolute error was 0.33 eV (29% of the mean size) in rev-vdW-DF2, 0.49 (43%) in r²SCAN+rVV10, 0.33 (29%) in optB88-vdW and 0.29 (25%) in RPBE. In rev-vdW-DF2, all of them were too strong. RPBE's error is mostly that of NH₃ and two alkanes, which it binds too weakly or not at all. In rev-vdW-DF2, 7 differences between them of over 0.2 eV (0.61 on average) were 25% off, and 100% had the right sign. So rev-vdW-DF2 missed our pass mark (0.2 eV and 25%, with differences under 50% off and 85% right in sign). Trends between faces are barely tested. No measured case had a halogen, a precursor or a large ligand, or was on Mo or a compound.", "A random 75 early fragments were searched again, about three times as hard and from another seed. In rev-vdW-DF2 that found a state over 0.1 eV lower (3% of a mean formation energy) in 6 of them, by at most 0.8 eV. The larger ones among them had had about 50 to 65 starts on PET-MAD, where later ones have 112."], "first_starts_that_became_something_else_on_PET-MAD": {"N2* + 2 H*": 1}, "formation_energy_eV": {"reaction": "2 NH3(g) → NH2N* + 2 H2(g)", "rev-vdW-DF2": 0.86, "r²SCAN+rVV10": 1.0, "optB88-vdW": 0.85, "RPBE": 1.62, "range": "0.77 eV, 71% of their mean size (0.15 eV without RPBE)", "signs": "agree"}, "in_rev-vdW-DF2": {"bonded": "N to 2 Rh", "bonds_to_the_slab_Å": {"N1–Rh(s)": [1.93, 1.93]}, "own_bonds_Å": {"N1–N2": 1.31, "N2–H3": 1.02, "N2–H4": 1.02}, "bader_charge_e": -0.19, "bader_charges_e": {"N1": -0.43, "N2": -0.59, "H3": 0.41, "H4": 0.41}, "work_function_eV": {"clean": 5.15, "with_it": 4.69}, "d_band_centre_of_the_bonded_atoms_when_clean_eV": -1.59, "largest_move_of_a_slab_atom_Å": 0.11, "wavenumbers_cm-1": "56 170 268 268 392 477 477 1204 1250 1564 3314 3450", "poses_and_their_eV_above_it_on_the_structures_mesh": [["N to 2 Rh", 0.0], ["N to 2 Rh; N to 1 Rh", 0.02], ["N to 3 Rh", 0.05], ["N to 4 Rh; N to 1 Rh", 0.08], ["N to 3 Rh", 0.09]], "structure_Å": "N1 0.00 0.00 1.24; N2 0.64 0.79 2.07; H3 0.29 1.75 2.17; H4 1.65 0.64 2.18; Rh(s) -1.50 0.34 0.08; Rh(s) 0.64 -1.40 0.08"}, "run_times": ["a search for a fragment's poses with the learned potential PET-MAD (76 atoms): 179 s on 16 vCPUs (AMD EPYC).", "relaxations with a learned potential, and not DFT (76 atoms): 12 s on one shared H100.", "rev-vdW-DF2 relaxation of a slab, 6 runs (72 to 76 atoms): 34 to 310 s each on 16 vCPUs (AMD EPYC, Intel Xeon).", "rev-vdW-DF2 single point on a slab, with a search for lower electronic states, 4 runs (72 to 76 atoms): 25 to 1,159 s each on 16 vCPUs (AMD EPYC, Intel Xeon).", "r²SCAN+rVV10 single point on a slab, with a search for lower electronic states, 2 runs (72 to 76 atoms): 122 to 347 s each on 16 vCPUs (AMD EPYC, Intel Xeon).", "optB88-vdW single point on a slab, with a search for lower electronic states, 2 runs (72 to 76 atoms): 38 to 45 s each on 16 vCPUs (AMD EPYC).", "RPBE single point on a slab, with a search for lower electronic states, 2 runs (72 to 76 atoms): 29 to 68 s each on 16 vCPUs (AMD EPYC, Intel Xeon).", "rev-vdW-DF2 force constants of an adsorbate by finite differences in the DFT code (76 atoms): 347 s on 16 vCPUs (AMD EPYC)."]}